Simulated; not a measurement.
{"formula": "MoAs", "space_group": "Pnma", "property": "surface energy and work function", "of": {"face": "(1 0 0)", "termination": "As, with Mo at 1.79 Å beneath it as cut"}, "method": {"name": "r²SCAN on a slab", "program": "dft", "known_error": "In our r²SCAN tests, work functions were 0.2 eV too low on average and up to 0.7 (37 faces of 16 crystals), and five elements' mean surface energies within 21% of measurement; compounds' are untested."}, "notes": ["The surface stress is rough: in our test on one face of a metal, it went from 0.8 to 1.9 N/m with the mesh and the thickness.", "The cut isn't flat, but goes round some atoms.", "The cut breaks 27.8 Mo–As (2.62 to 2.69 Å) and 9.3 Mo–Mo (3.14 Å) bonds per nm², besides 18.6 As–As (2.98 Å) contacts, for the two new faces together.", "The slab is bare and stoichiometric. A learned potential (PET-OMat) chose its cut and starting positions, from which r²SCAN relaxed it. A reconstruction may have been missed, and no other thickness was tried.", "The remaining notes are on the crystal's structure and ground state.", "A real form can lie above another if it is made at high pressure or temperature. DFT can also misrank two forms, as r²SCAN puts rutile above anatase, and hcp Co above bcc."], "caution": "The crystal's structure or ground state is in some doubt; see the notes after the results.", "values": {"surface_energy_J_per_m2": 1.71, "work_function_eV": 5.2, "tensile_surface_stress_averaged_over_directions_N_per_m": 2.0, "outer_atoms_move_out_from_slab_middle_A": {"As": 0.05}}, "structure": {"cell": {"a": 6.038, "b": 3.382, "c": 6.373}, "sites": [["Mo", "4c", 0.0143, 0.25, 0.1823], ["As", "4c", 0.189, 0.25, 0.5698]], "relaxed_in": "r²SCAN", "starting_structure": "a calculated one from the Materials Project", "slab": {"atoms": 24, "thickness_A": 18.1, "surface_cell": {"a": 3.38, "b": 6.37, "gamma": 90.0}}}, "ground_state": {"method": "r²SCAN", "program": "dft", "energy_above_hull_meV_per_atom": 44, "magnetic_order": "none"}, "notes_on_the_results": {"notes": ["The remaining notes are on the crystal's structure and ground state.", "Another structure of this formula, one built by analogy with a form of MoP, in space group P-6m2, lies 6 meV per atom below the crystal."]}, "run_times": {"this_property": ["The learned potential PET-OMat, first guess at the structure, which DFT may not use (8 atoms): 8 s on 4 vCPUs (AMD EPYC).", "The learned potential PET-OMat, screening and relaxations of candidate slabs, 3 runs (at most 112 atoms): from 46 s (1 face) to 1.7 min (13 faces) on 16 vCPUs (Intel Xeon), summing to 3.4 min.", "r²SCAN relaxation in a fixed cell (24 atoms, 55 k-points, cell with vacuum, 6 steps): 9.6 min on 4 vCPUs (AMD EPYC 7R43).", "r²SCAN single point (24 atoms, 112 k-points, cell with vacuum): 35 s on 16 vCPUs (AMD EPYC).", "r²SCAN single point (8 atoms, 1,680 k-points): 51 s on 4 vCPUs (Intel Xeon 6975P-C).", "r²SCAN relaxation in a fixed cell, 2 runs (66 k-points, cell with vacuum): 18 s (16 atoms, 5 steps) and 55 s (24 atoms, 7 steps) on 16 vCPUs (AMD EPYC).", "r²SCAN single point, 4 runs: from 11 s (8 atoms, 1,584 k-points) to 46 s (24 atoms, 144 k-points, cell with vacuum) on 16 vCPUs (AMD EPYC), summing to 86 s.", "Together these used 2.5 vCPU-hours.", "These runs were for 3 cuts of its faces together."]}}